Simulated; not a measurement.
{"formula": "K2SeF6", "space_group": "P-3m1", "property": "relaxed structure and formation energy", "method": {"name": "r²SCAN", "program": "dft", "known_error": "On oxides and halides in our tests, it missed measured formation enthalpies by 0.07 eV per atom and volumes by 1% on average. Its competing phases and elements may have used any of our builds. Put on one zero, their energies agreed within 0.13 meV per atom in nine of ten, but about one magnetic run in fifty ended in another state."}, "notes": ["A learned potential took the relaxation's first steps, and DFT finished it. No distortion of lower symmetry was looked for, except any that an order of spins or orbitals brings, so the crystal may be unstable against one.", "The hull is built from a list of measured and predicted phases of these elements, in the same method. Most of those were relaxed by a learned potential and then loosely by DFT, which in a few left the potential's cell as it was.", "The formation energy is relative to bcc K, trigonal Se and F₂ molecules.", "Our list of phases has no other structure of this formula, so none was compared.", "The gap of a halide in r²SCAN is typically 25 to 35% too narrow, by our tests."], "values": {"formation_energy_eV_per_atom": -2.385, "energy_above_hull_meV_per_atom": 13, "cohesive_energy_eV_per_atom": 3.44, "band_gap_eV": 4.28, "gap_is_direct": false, "least_direct_gap_eV": 4.73, "density_g_per_cm3": 3.35, "volume_Å3_per_atom": 14.92, "magnetic_order": "none", "dimensions_of_bonding": 3, "is_polar": false, "nearest_neighbours_Å": {"Se–F": 1.95, "K–F": 2.8}, "neighbours": {"K": "12 F (3 at 2.80, 6 at 2.91 and 3 at 2.95 Å) [KF₁₂ anticuboctahedron]", "Se": "6 F at 1.95 Å [SeF₆ octahedron, angles 87 to 93°]", "F": "1 Se at 1.95 Å and 4 K (1 at 2.80, 2 at 2.91 and 1 at 2.95 Å)"}, "shortest_distances_of_other_pairs_Å": {"K–K": 3.87}, "lowest_mixture_of_other_formulas": [{"formula": "KSeF5", "space_group": "Pnma", "share_of_atoms": 0.778, "formation_energy_eV_per_atom": -2.245, "structure_is_by_analogy": true}, {"formula": "KF", "space_group": "Fm-3m", "share_of_atoms": 0.222, "formation_energy_eV_per_atom": -2.929, "structure_is_from": "the Materials Project"}], "energy_above_that_mixture_meV_per_atom": 13}, "structure": {"cell": {"a": 5.793, "c": 4.619}, "sites": [["K", "2d", "1/3", "2/3", 0.2899], ["Se", "1a", 0, 0, 0], ["F", "6i", 0.1628, 0.8372, 0.7709]], "relaxed_in": "r²SCAN", "before_relaxation": {"source": "a calculated one, made by putting other elements into a structure from the Materials Project or the Crystallography Open Database and relaxing it with the learned potential PET-OMat", "space_group": "P-3m1", "cell": {"a": 5.936, "c": 4.764}, "sites": [["K", "2d", "1/3", "2/3", 0.2968], ["Se", "1a", 0, 0, 0], ["F", "6i", 0.1603, 0.8397, 0.7745]]}}, "notes_on_the_results": {"notes": ["The relaxed crystal is itself among the listed phases, one from OQMD.", "No moments survive from a start with parallel spins.", "The band gap is indirect, from H to A. The least direct gap lies at A."]}, "run_times": {"relaxation_and_ground_state": ["The learned potential PET-MAD, first guess at the structure, which DFT may not use (9 atoms): 11 s on 4 vCPUs (AMD EPYC).", "r²SCAN single point, 2 runs (9 atoms): 8 s (80 k-points, spin-polarised) and 14 s (384 k-points) on 4 vCPUs (Intel Xeon).", "r²SCAN relaxation (9 atoms, 80 k-points, 6 steps): 11 s on 4 vCPUs (Intel Xeon).", "r²SCAN single point with band energies, 2 runs (9 atoms, 80 k-points): 7 s (bands at 24 k-points) and 10 s (bands at 69 k-points) on 4 vCPUs (Intel Xeon).", "Together these used 4.1 vCPU-minutes."]}}